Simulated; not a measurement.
{"formula": "Li2ScNpTe4", "space_group": "P2/m", "property": "electric field gradients and quadrupole couplings", "method": {"name": "r²SCAN+rVV10", "program": "dft", "known_error": "In our tests on 74 crystals, none a known magnet or with a U, 83 quadrupole couplings lay typically 10% from the measured ones, but small ones can be far off, and in four salts with nearly degenerate d orbitals Fe's Mössbauer splittings were mostly 1.6 to 3 times too large."}, "notes": ["The gradients are for atoms at rest. Vzz is the tensor's principal value of largest size. A coupling is the size of eQVzz/h, for the isotope's tabulated quadrupole moment Q (Stone, IAEA, INDC(NDS)-0833, 2021). A site's number counts its element's sites in the structure's order.", "Spin–orbit coupling is left out, which can move the gradients at and beside Np and Te. In our tests it moved some heavy elements' by next to nothing, and Bi's in Bi₂Se₃ by over half.", "The gradients are those of the magnetic state, whose order, uneven filling of the orbitals or slight distortion can give a site a gradient or an asymmetry that the structure's symmetry forbids. Where it makes a site's atoms differ, the largest is given. An NQR line leaves out the hyperfine field of that order, which would split it.", "The remaining notes are on the crystal's structure and ground state.", "A partly filled 5f shell has several states in r²SCAN, and a calculation can end in one that is up to 0.1 eV per atom above the lowest, with another gap and another ranking of the magnetic orders.", "The ground state's moments on neptunium are the spins alone, without the orbital moments that spin–orbit coupling brings. The real moments on neptunium, and their order, may be quite different, or they may vanish.", "With spin–orbit coupling a gap in r²SCAN+rVV10 is usually too narrow, so it needn't be nearer the real one than the gap without.", "r²SCAN+rVV10 can choose the wrong magnetic order, or give one to a crystal that really has none."], "caution": "Some of these results are doubtful; see the notes after them.", "structure": {"cell": {"a": 7.443, "b": 4.288, "c": 7.402, "beta": 109.43}, "sites": [["Li", "1a", 0, 0, 0], ["Li", "1e", 0.5, 0.5, 0], ["Sc", "1f", 0, 0.5, 0.5], ["Np", "1g", 0.5, 0, 0.5], ["Te", "2m", 0.234, 0, 0.7476], ["Te", "2n", 0.2319, 0.5, 0.2433]], "relaxed_in": "r²SCAN+rVV10", "starting_structure": "a calculated one from the Alexandria database"}, "values": {"sites": {"Li1": {"Vzz_1e21_V_per_m2": -0.007, "asymmetry": 0.82, "isotope": "7Li", "quadrupole_coupling_size_MHz": 0.0072, "highest_NQR_line_MHz": 0.004}, "Li2": {"Vzz_1e21_V_per_m2": 0.005, "asymmetry": 0.65, "isotope": "7Li", "quadrupole_coupling_size_MHz": 0.0053, "highest_NQR_line_MHz": 0.0028}, "Sc": {"Vzz_1e21_V_per_m2": -0.54, "asymmetry": 0.24, "Vzz_axis": "at 22° to its shortest bond (to Te)", "isotope": "45Sc", "quadrupole_coupling_size_MHz": 2.87, "highest_NQR_line_MHz": 0.612}, "Np": {"Vzz_1e21_V_per_m2": null}, "Te1": {"Vzz_1e21_V_per_m2": -9.42, "asymmetry": 0.4}, "Te2": {"Vzz_1e21_V_per_m2": 8.18, "asymmetry": 0.39}}}, "ground_state": {"method": "r²SCAN+rVV10", "program": "dft", "energy_above_hull_meV_per_atom": 33, "magnetic_order": "ferromagnetic"}, "notes_on_the_results": {"notes": ["In 10²¹ V/m², Vzz comes out as +1.9 (asymmetry 0.18) at Np. That isn't given as a value, since the f shell may be partly filled, and this calculation can't be relied on for which of its orbitals are filled.", "Where the asymmetry is near 1, Vzz's sign and axis say little.", "The remaining notes are on the crystal's structure and ground state.", "In r²SCAN+rVV10, a gap as narrow as this crystal's is often half the real one, or less."]}, "run_times": {"this_property": ["r²SCAN+rVV10 single point with electric field gradients (8 atoms, 168 k-points, spin-polarised): 58 s on 16 vCPUs (Intel Xeon)."]}}